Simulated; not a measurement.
{"formula": "Sr2PdCu3Sn4", "space_group": "P-4m2", "property": "orbital make-up of the electronic states", "method": {"name": "r²SCAN, with Löwdin's projections of the states", "program": "our DFT code", "known_error": "In our tests on 61 crystals, our DFT code and VASP agreed within 0.05 eV on a centre and 1 point on a share nine times in ten, but another choice of orbitals often changes a share by 10 to 60% of itself, and typically moves a centre by 0.1 eV, or by 0.3 for an early metal's d and 0.7 for a metal's p."}, "notes": ["Our DFT code projects the states on free atoms' orbitals, made orthogonal by Löwdin's method, and our own script averages over energy, so counts and shares are approximate.", "A shell's centre is the mean energy of the middle 80% of its filled states, over all its element's atoms, and its marks are the means around their 10% and 90% points. Its count includes its share of the bonds, so a formally empty shell has one too.", "Energies are from the Fermi level, and states are counted down to −12 eV, or −17 for Sn 5s and Sn 5p. A shell may have gaps between its marks, so its centre is a mean and needn't be a level. Weight in a distant band can pull a mark far out, and the centre too.", "Densities of states are of both spins, and are converged to about 5%, except beside narrow peaks and in dips. Those at the Fermi level are averaged over about 0.1 eV, so beside a steep edge they take in its tail.", "The rest of the states lies in shells that aren't named, such as most elements' outer s, or in no orbital, as between the atoms. Most metals' empty p shells aren't projected on, so their neighbours' counts and shares take in part of that weight.", "The empty d shell of Sr is projected on for the shares, and not for the counts.", "The d shell of Sr is wide enough to take in part of the neighbours' states, so its weight at the Fermi level can be too high.", "These states are calculated without spin–orbit coupling, which would split Sn 5p."], "values": {"filled_shells": {"Pd 4d": {"electrons_per_atom": 9.4, "centre_eV": -3.25, "lower_mark_eV": -4.3, "upper_mark_eV": -1.9}, "Cu 3d": {"electrons_per_atom": 9.8, "centre_eV": -3.19, "lower_mark_eV": -3.9, "upper_mark_eV": -2.4}, "Sn 5s": {"electrons_per_atom": 1.6, "centre_eV": -7.4, "lower_mark_eV": -9.4, "upper_mark_eV": -2.3}, "Sn 5p": {"electrons_per_atom": 3.2, "centre_eV": -2.67, "lower_mark_eV": -5.6, "upper_mark_eV": -0.5}}, "states_at_the_fermi_level_per_eV_per_atom": 0.42, "mean_states_per_eV_per_atom_in_ranges_from_the_fermi_level": {"−1.5 to 0 eV": 0.48, "−0.3 to 0 eV": 0.44, "0 to 0.3 eV": 0.42, "0 to 1.5 eV": 0.33}, "shares_at_the_fermi_level_percent": {"Sn 5p": 49, "Sr 4d": 20, "Cu 3d": 8, "Pd 4d": 7, "Sn 5s": 6, "the rest": 9}, "states_at_the_fermi_level_per_eV_per_atom_of_its_element": {"Sr 4d": 0.43, "Pd 4d": 0.29, "Cu 3d": 0.12, "Sn 5s": 0.067, "Sn 5p": 0.51}}, "structure": {"cell": {"a": 4.573, "c": 10.736}, "sites": [["Sr", "2g", 0, 0.5, 0.2422], ["Pd", "1a", 0, 0, 0], ["Cu", "1b", 0.5, 0.5, 0], ["Cu", "2g", 0, 0.5, 0.6326], ["Sn", "1c", 0.5, 0.5, 0.5], ["Sn", "1d", 0, 0, 0.5], ["Sn", "2g", 0, 0.5, 0.8759]], "relaxed_in": "r²SCAN", "starting_structure": "a calculated one from the Alexandria database"}, "ground_state": {"method": "r²SCAN", "program": "our DFT code", "energy_above_hull_meV_per_atom": 31, "magnetic_order": "none"}, "notes_on_the_results": {"notes": ["Within 1.5 eV of the Fermi level the density of states, per eV and atom and averaged over about 0.1 eV, is highest (0.64) at the lower end of that range. Within 1.5 eV of the Fermi level it is lowest (0.23) at +1.20 eV."]}, "run_times": {"this_property": ["Our DFT code, r²SCAN single point with density of states, 2 runs (10 atoms, 256 k-points, 1,176-point k-mesh for the density of states): 39 to 49 s each on 16 vCPUs.", "Of these, the runs added for the analysis of the shells (methods run: r²SCAN) used 13 vCPU-minutes.", "Of these, the runs added for the analysis of the Fermi level (methods run: r²SCAN) used 10 vCPU-minutes.", "A calculation may also rest on runs that weren't added for it."]}}